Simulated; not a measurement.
{"formula": "LaPu2H8", "space_group": "Immm", "property": "relaxed structure and formation energy", "method": {"name": "r²SCAN", "program": "dft", "known_error": "On compounds of Pa to Cm in our tests, with or without rVV10, it missed over 50 measured formation enthalpies by 0.07 to 0.08 eV per atom and 147 volumes by 2.2% on average."}, "notes": ["A learned potential took the relaxation's first steps, and DFT finished it. No distortion of lower symmetry was looked for, except any that an order of spins or orbitals brings, so the crystal may be unstable against one.", "The values with spin–orbit coupling rest on a further run, with no atom moved and the spins started along c. All the others leave it out. With Pa to Cm we haven't tested the coupling's effect on the formation energy against measurement, and it can differ much between functionals and between programs.", "The hull is built from a list of measured and predicted phases of these elements, in the same method. Most of those were relaxed by a learned potential and then loosely by DFT, which in a few left the potential's cell as it was.", "In our tests the cohesive energies of Th to Cm missed by up to 1 eV per atom.", "The density takes Pu's mass number as 244.", "The states at the Fermi level are averaged over about 0.1 eV.", "The formation energy leaves out zero-point energy, which matters with so much hydrogen.", "A label such as H1 counts that element's sites, in the structure's order.", "Our list of phases has no other structure of this formula, so none was compared.", "A partly filled 5f shell has several states in r²SCAN, and a calculation can end in one that is up to 0.1 eV per atom above the lowest, with another gap and another ranking of the magnetic orders. In our tests, r²SCAN's volumes for metals with moments on plutonium ran from 6% too small to 10% too large.", "The moments on plutonium are the spins alone, without the orbital moment, which opposes the spin and is usually as large or larger. The real moments on plutonium, and their order, may be quite different, and in many such metals they vanish. With five 5f electrons plutonium's real moment is about 1 μB at most, and with six it is zero, so a larger spin here doesn't mean a larger real moment.", "Plutonium has no stable isotope, so this crystal is radioactive.", "DFT can miss strong correlation in the 5f bands of plutonium, so the real states at the Fermi level may be quite different.", "r²SCAN can give a metal moments that are too large, or that the real one lacks, and can choose the wrong order."], "structure": {"cell": {"a": 3.812, "b": 5.486, "c": 11.443}, "sites": [["La", "2a", 0, 0, 0], ["Pu", "4i", 0, 0, 0.3225], ["H", "4h", 0, 0.2151, 0.5], ["H", "4j", 0.5, 0, 0.1671], ["H", "8l", 0, 0.269, 0.1612]], "relaxed_in": "r²SCAN", "before_relaxation": {"source": "a calculated one from the Alexandria database", "left_out_as_compressed": true, "compared_with": "the relaxed cell, which is over 3% larger"}}, "values": {"formation_energy_eV_per_atom": -0.633, "energy_above_hull_meV_per_atom": 4, "cohesive_energy_eV_per_atom": 3.28, "band_gap_eV": 0.0, "states_at_fermi_level_per_eV_per_atom": 0.28, "unenhanced_sommerfeld_coefficient_mJ_per_K2_per_mol_of_atoms": 0.67, "density_g_per_cm3": 8.81, "volume_Å3_per_atom": 10.88, "magnetic_order": "antiferromagnetic", "kind_of_order_is_decided_in_this_method": true, "net_moment_μB_per_formula_unit": 0.0, "formation_energy_with_spin_orbit_eV_per_atom": -0.617, "band_gap_with_spin_orbit_eV": 0.0, "states_at_fermi_level_with_spin_orbit_per_eV_per_atom": 0.39, "dimensions_of_bonding": 3, "is_polar": false, "nearest_neighbours_Å": {"Pu–H": 2.3, "H–H": 2.34, "La–H": 2.36}, "neighbours": {"La": "12 H (4 at 2.36, 4 at 2.46 and 4 at 2.70 Å), 2 Pu at 3.69 Å and 2 La at 3.81 Å [distorted LaH₁₂ cuboctahedron]", "Pu": "12 H at 2.30 to 2.75 Å and 1 La at 3.69 Å [distorted PuH₁₂ anticuboctahedron]", "H1": "2 Pu at 2.35 Å and 2 La at 2.46 Å", "H2": "2 H at 2.34 Å (66° apart), 4 Pu (2 at 2.61 and 2 at 2.75 Å) and 2 La at 2.70 Å", "H3": "3 Pu (2 at 2.30 and 1 at 2.36 Å) and 1 La at 2.36 Å"}, "shortest_distances_of_other_pairs_Å": {"Pu–Pu": 3.73}, "lowest_mixture_of_other_formulas": [{"formula": "PuH3", "space_group": "P6_3/mmc", "share_of_atoms": 0.545, "formation_energy_eV_per_atom": -0.592, "structure_is_from": "the Materials Project"}, {"formula": "La2H5", "space_group": "I4_1/amd", "share_of_atoms": 0.318, "formation_energy_eV_per_atom": -0.716, "structure_is_from": "the Materials Project"}, {"formula": "PuH2", "space_group": "Fm-3m", "share_of_atoms": 0.136, "formation_energy_eV_per_atom": -0.638, "structure_is_from": "the Materials Project"}], "energy_above_that_mixture_meV_per_atom": 4}, "notes_on_the_results": {"notes": ["Through its 12 H, La shares faces with 2 La and 10 Pu, and corners with 4 Pu. Through its 12 H, Pu shares faces with 5 La and 6 Pu, an edge with 1 Pu, and corners with 2 La and 2 Pu.", "The formation energy is relative to double hcp La, distorted δ-Pu (not its usual form, antiferromagnetic in r²SCAN, unlike the real metal) and H₂ molecules.", "The relaxed crystal is itself among the listed phases, one from Alexandria."]}, "run_times": {"relaxation_and_ground_state": ["The learned potential PET-OMat, first guess at the structure, which DFT may not use (11 atoms): 12 s on 4 vCPUs (AMD EPYC).", "r²SCAN single point, 3 runs (11 atoms, spin-polarised): from 26 s (72 k-points) to 70 s (360 k-points, light settings) on 4 vCPUs (Intel Xeon), summing to 2.3 min.", "r²SCAN single point, 13 runs (spin-polarised): from 7 s (11 atoms, 480 k-points, light settings) to 57 s (11 atoms, 960 k-points) on 16 vCPUs, summing to 6.3 min.", "r²SCAN relaxation, 2 runs (spin-polarised): 56 s (11 atoms, 320 k-points, 7 steps) and 84 s (22 atoms, 180 k-points, 5 steps) on 16 vCPUs (Intel Xeon).", "r²SCAN single point with band energies (22 atoms, 378 k-points, bands at 183 k-points, spin-polarised): 1.7 min on 16 vCPUs (Intel Xeon).", "r²SCAN single point with density of states (22 atoms, 72 k-points, 576-point k-mesh for the density of states, spin-polarised): 15 s on 16 vCPUs (AMD EPYC).", "r²SCAN+SOC single point with density of states (22 atoms, 72 k-points, 576-point k-mesh for the density of states): 4.8 min on 16 vCPUs (Intel Xeon).", "Together these used 4.3 vCPU-hours."]}}